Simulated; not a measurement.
{"formula": "Ca2Pt7Al12", "space_group": "P-6", "property": "orbital make-up of the electronic states", "method": {"name": "r²SCAN, with Löwdin's projections of the states", "program": "our DFT code", "known_error": "In our tests on 61 crystals, our DFT code and VASP agreed within 0.05 eV on a centre and 1 point on a share nine times in ten, but another choice of orbitals often changes a share by 10 to 60% of itself, and typically moves a centre by 0.1 eV, or by 0.3 for an early metal's d and 0.7 for a metal's p."}, "notes": ["Our DFT code projects the states on free atoms' orbitals, made orthogonal by Löwdin's method, and our own script averages over energy, so counts and shares are approximate.", "A shell's centre is the mean energy of the middle 80% of its filled states, over all its element's atoms, and its marks are the means around their 10% and 90% points. Its count includes its share of the bonds, so a formally empty shell has one too.", "Energies are from the Fermi level, and states are counted down to −12 eV, or −17 for Al 3p. A shell may have gaps between its marks, so its centre is a mean and needn't be a level. Weight in a distant band can pull a mark far out, and the centre too.", "Densities of states are of both spins, and are converged to about 5%, except beside narrow peaks and in dips. Those at the Fermi level are averaged over about 0.1 eV, so beside a steep edge they take in its tail.", "The rest of the states lies in shells that aren't named, such as most elements' outer s, or in no orbital, as between the atoms. Most metals' empty p shells aren't projected on, so their neighbours' counts and shares take in part of that weight.", "The empty d shell of Ca is projected on for the shares, and not for the counts.", "The d shell of Ca is wide enough to take in part of the neighbours' states, so its weight at the Fermi level can be too high.", "These states are calculated without spin–orbit coupling, which would split Pt 5d."], "structure": {"cell": {"a": 9.948, "c": 4.131}, "sites": [["Ca", "1a", 0, 0, 0], ["Ca", "1d", "1/3", "2/3", 0.5], ["Pt", "1e", "2/3", "1/3", 0], ["Pt", "3j", 0.0281, 0.452, 0], ["Pt", "3k", 0.2461, 0.2333, 0.5], ["Al", "3j", 0.143, 0.7537, 0], ["Al", "3j", 0.376, 0.2006, 0], ["Al", "3k", 0.0211, 0.2814, 0.5], ["Al", "3k", 0.5371, 0.415, 0.5]], "relaxed_in": "r²SCAN", "starting_structure": "a calculated one from the Alexandria database"}, "values": {"filled_shells": {"Pt 5d": {"electrons_per_atom": 9.1, "centre_eV": -4.25, "lower_mark_eV": -5.9, "upper_mark_eV": -2.6}, "Al 3p": {"electrons_per_atom": 2.2, "centre_eV": -4.0, "lower_mark_eV": -8.2, "upper_mark_eV": -0.6}}, "states_at_the_fermi_level_per_eV_per_atom": 0.32, "mean_states_per_eV_per_atom_in_ranges_from_the_fermi_level": {"−1.5 to 0 eV": 0.37, "−0.3 to 0 eV": 0.35, "0 to 0.3 eV": 0.25, "0 to 1.5 eV": 0.25}, "shares_at_the_fermi_level_percent": {"Al 3p": 58, "Pt 5d": 18, "Ca 3d": 8, "the rest": 16}, "states_at_the_fermi_level_per_eV_per_atom_of_its_element": {"Ca 3d": 0.28, "Pt 5d": 0.17, "Al 3p": 0.32}}, "ground_state": {"method": "r²SCAN", "program": "our DFT code", "energy_above_hull_meV_per_atom": 14, "magnetic_order": "none"}, "notes_on_the_results": {"notes": ["Within 1.5 eV of the Fermi level the density of states, per eV and atom and averaged over about 0.1 eV, is highest (0.39) at −1.45 eV. Within 1.5 eV of the Fermi level it is lowest (0.16) at +0.55 eV."]}, "run_times": {"this_property": ["Our DFT code, r²SCAN single point with density of states, 2 runs (21 atoms, 144 k-points, 1,024-point k-mesh for the density of states): 53 to 62 s each on 16 vCPUs (AMD EPYC).", "Of these, the runs added for the analysis of the shells (methods run: r²SCAN) used 17 vCPU-minutes.", "Of these, the runs added for the analysis of the Fermi level (methods run: r²SCAN) used 14 vCPU-minutes.", "A calculation may also rest on runs that weren't added for it."]}}